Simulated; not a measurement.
{"formula": "CdZnTe2", "space_group": "P3m1", "property": "electric field gradients and quadrupole couplings", "method": {"name": "r²SCAN+rVV10", "program": "dft", "known_error": "In our tests on 74 crystals, 83 quadrupole couplings of various elements lay typically 10% from the measured ones, and within 25% four times in five, though small ones can be far off."}, "notes": ["The gradients are for atoms at rest. Vzz is the tensor's principal value of largest size. A coupling is the size of eQVzz/h, for the isotope's tabulated quadrupole moment Q (Stone, IAEA, INDC(NDS)-0833, 2021). A site's number counts its element's sites in the structure's order.", "Spin–orbit coupling is left out, which can move the gradients at and beside Te. In our tests it moved some heavy elements' by next to nothing, and Bi's in Bi₂Se₃ by over half.", "The remaining notes are on the crystal's structure and ground state.", "The gap in r²SCAN+rVV10 is typically 20 to 30% too narrow, by our tests.", "With spin–orbit coupling a gap in r²SCAN+rVV10 is usually too narrow, so it needn't be nearer the real one than the gap without."], "values": {"sites": {"Cd": {"Vzz_1e21_V_per_m2": -0.68, "asymmetry": 0.0}, "Zn": {"Vzz_1e21_V_per_m2": -0.43, "asymmetry": 0.0, "Vzz_axis": "along c (towards a neighbouring Te)", "isotope": "67Zn", "quadrupole_coupling_size_MHz": 1.26, "highest_NQR_line_MHz": 0.379}, "Te1": {"Vzz_1e21_V_per_m2": -2.59, "asymmetry": 0.0}, "Te2": {"Vzz_1e21_V_per_m2": 8.04, "asymmetry": 0.0}}}, "structure": {"cell": {"a": 4.434, "c": 7.355}, "sites": [["Cd", "1a", 0, 0, 0], ["Zn", "1b", "1/3", "2/3", 0.4924], ["Te", "1a", 0, 0, 0.3819], ["Te", "1b", "1/3", "2/3", 0.8508]], "relaxed_in": "r²SCAN+rVV10", "starting_structure": "a calculated one from the Alexandria database"}, "ground_state": {"method": "r²SCAN+rVV10", "program": "dft", "energy_above_hull_meV_per_atom": 25, "magnetic_order": "none"}, "notes_on_the_results": {"notes": ["The remaining notes are on the crystal's structure and ground state.", "Another structure of this formula, one from the Materials Project in space group I-42d, lies 22 meV per atom below the crystal."]}, "run_times": {"this_property": ["r²SCAN+rVV10 single point with electric field gradients (4 atoms, 375 k-points): 12 s on 4 vCPUs (AMD EPYC)."]}}